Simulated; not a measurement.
{"formula": "Mn4Co3Rh", "space_group": "I4/mmm", "property": "relaxed structure and formation energy", "method": {"name": "r²SCAN", "program": "dft", "known_error": "On magnetic metals in our tests, it missed measured formation enthalpies by 0.08 eV per atom and volumes by 2% on average. Its competing phases and elements may have used any of our builds. Put on one zero, their energies agreed within 0.13 meV per atom in nine of ten, but about one magnetic run in fifty ended in another state."}, "notes": ["A learned potential took the relaxation's first steps, and DFT finished it. No distortion of lower symmetry was looked for, except any that an order of spins or orbitals brings, so the crystal may be unstable against one.", "The hull is built from a list of measured and predicted phases of these elements, in the same method. Most of those were relaxed by a learned potential and then loosely by DFT, which in a few left the potential's cell as it was.", "In our tests the cohesive energies of 22 transition metals missed by 0.4 eV per atom on average, and a compound carries its elements' errors in proportion.", "The states at the Fermi level are averaged over about 0.1 eV.", "A label such as Co1 counts that element's sites, in the structure's order.", "The formation energy is relative to antiferromagnetic δ-Mn (lower in r²SCAN than its usual form), ferromagnetic fcc Co (lower in r²SCAN than its usual form) and fcc Rh.", "Our list of phases has no other structure of this formula, so none was compared.", "r²SCAN puts the magnetic metals Cr, Fe and Co too low in energy beside many of their compounds, so one that has been made can seem unstable, most of all where that element is among its competing phases. In our tests, the formation energies of CoSb, Co₂P, Zr₂Co, HfCo₂, FeGe, FeSi and Cr₃Si lay about 0.1 to 0.2 eV per atom above measured ones, but those of Pt's alloys with Cr or Fe (CrPt₃, FePt, FePt₃ and Fe₃Pt) lay about as far below.", "r²SCAN can give a metal moments that are too large, or that the real one lacks, and can choose the wrong order.", "r²SCAN's large moments on Mn made several metals' volumes over 5% too large in our tests."], "structure": {"cell": {"a": 4.085, "c": 11.617}, "sites": [["Mn", "8g", 0, 0.5, 0.1292], ["Co", "2a", 0, 0, 0], ["Co", "4e", 0, 0, 0.2497], ["Rh", "2b", 0, 0, 0.5]], "relaxed_in": "r²SCAN", "before_relaxation": {"source": "a calculated one from the Alexandria database", "space_group": "I4/mmm", "cell": {"a": 4.102, "c": 11.66}, "sites": [["Mn", "8g", 0, 0.5, 0.129], ["Co", "2a", 0, 0, 0], ["Co", "4e", 0, 0, 0.2497], ["Rh", "2b", 0, 0, 0.5]]}}, "values": {"formation_energy_eV_per_atom": -0.171, "energy_above_hull_meV_per_atom": 78, "cohesive_energy_eV_per_atom": 4.24, "band_gap_eV": 0.0, "states_at_fermi_level_per_eV_per_atom": 0.66, "unenhanced_sommerfeld_coefficient_mJ_per_K2_per_mol_of_atoms": 1.55, "density_g_per_cm3": 8.56, "volume_Å3_per_atom": 12.11, "magnetic_order": "ferromagnetic", "kind_of_order_is_decided_in_this_method": true, "net_moment_μB_per_formula_unit": 16.35, "dimensions_of_bonding": 3, "is_polar": false, "nearest_neighbours_Å": {"Mn–Co": 2.48, "Mn–Rh": 2.53}, "neighbours": {"Mn": "6 Co (4 at 2.48 and 2 at 2.53 Å), 2 Rh at 2.53 Å and 6 Mn (1 at 2.81, 4 at 2.89 and 1 at 3.00 Å)", "Co1": "8 Mn at 2.53 Å, 4 Rh at 2.89 Å and 2 Co at 2.90 Å", "Co2": "8 Mn at 2.48 Å, 5 Co (4 at 2.89 and 1 at 2.90 Å) and 1 Rh at 2.91 Å", "Rh": "8 Mn at 2.53 Å and 6 Co (4 at 2.89 and 2 at 2.91 Å)"}, "lowest_mixture_of_other_formulas": [{"formula": "MnCo2", "space_group": "Cmmm", "share_of_atoms": 0.5, "formation_energy_eV_per_atom": -0.151, "structure_is_from": "our own calculations"}, {"formula": "Mn2Rh", "space_group": "Cmcm", "share_of_atoms": 0.375, "formation_energy_eV_per_atom": -0.39, "structure_is_from": "Alexandria"}, {"formula": "Mn2Co", "space_group": "I4/mmm", "share_of_atoms": 0.125, "formation_energy_eV_per_atom": -0.227, "structure_is_from": "our own calculations"}], "energy_above_that_mixture_meV_per_atom": 78}, "run_times": {"relaxation_and_ground_state": ["The learned potential PET-OMat, first guess at the structure, which DFT may not use (8 atoms): 13 s on 4 vCPUs (AMD EPYC).", "r²SCAN single point, 15 runs (spin-polarised): from 9 s (8 atoms, 100 k-points) to 28 s (8 atoms, 512 k-points, light settings) on 4 vCPUs (AMD EPYC), summing to 5.2 min.", "r²SCAN single point, 11 runs (16 atoms, spin-polarised): from 9 s (256 k-points, light settings) to 47 s (480 k-points) on 16 vCPUs (AMD EPYC), summing to 3.2 min.", "r²SCAN relaxation, 5 runs (spin-polarised): from 11 s (8 atoms, 400 k-points, 5 steps) to 35 s (16 atoms, 192 k-points, 4 steps) on 16 vCPUs (AMD EPYC), summing to 1.8 min.", "r²SCAN relaxation, with its SCF unconverged (16 atoms, 200 k-points, spin-polarised, 8 steps): 14 min on 16 vCPUs (AMD EPYC).", "r²SCAN relaxation (16 atoms, 200 k-points, spin-polarised, 18 steps): 2.5 h on 16 vCPUs (Intel Xeon).", "r²SCAN single point with band energies (8 atoms, 864 k-points, bands at 187 k-points, spin-polarised): 16 s on 16 vCPUs (AMD EPYC).", "Together these used 45 vCPU-hours."]}}